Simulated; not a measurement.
{"formula": "Ti2NbIr5", "space_group": "Pbam", "property": "optical response and colour of a metal", "method": {"name": "r²SCAN", "program": "dft", "known_error": "In our tests on 21 metals, its reflectance near 633 nm missed the measured one by 4 percentage points in the median, but by 19 to 28 in copper, TiN and AuAl₂, and in an earlier test by 38 in VN."}, "notes": ["The spectrum is that of independent particles, without local fields or spin–orbit coupling. The free electrons' damping isn't calculated, but taken as 0.1 eV. The transitions between bands are smeared by 0.1 eV, and their lifetimes, which would smooth peaks and dips, are left out.", "A reflectance is a flat surface's at normal incidence, and the colour is that of its mirror reflection in daylight. They and ε are means over polarisations. The film is free-standing and has that mean ε, and the sunlight is AM1.5G. The sphere is far smaller than the wavelength, and a value for a range is a mean over photon energy. The dip is the lowest clear local minimum from 390 to 750 nm, and its place is only rough.", "The lowest plasmon is taken as the first energy at which ε₁ rises through zero with an ε₂ under 2, or under 5 if that zero is sharp. The strongest peak of energy loss can lie far higher. Over 8 eV ε₁ often grazes zero, so the plasmon can be many eV wide, and another zero could have counted. Its energy hasn't been tested against measurement."], "structure": {"cell": {"a": 5.519, "b": 10.941, "c": 3.971}, "sites": [["Ti", "4g", 0.1923, 0.3586, 0], ["Nb", "2b", 0, 0, 0.5], ["Ir", "2d", 0, 0.5, 0.5], ["Ir", "4g", 0.2231, 0.118, 0], ["Ir", "4h", 0.0403, 0.754, 0.5]], "relaxed_in": "r²SCAN", "starting_structure": "a calculated one from the Alexandria database"}, "values": {"unscreened_plasma_energy_of_free_electrons_eV": 3.64, "least_unscreened_plasma_energy_over_polarisations_eV": 3.18, "polarisation_of_plasmon_and_onset": "along c", "lowest_plasmon_eV": 13.13, "interband_onset_eV": null, "reflectance_percent": {"450 nm": 60, "550 nm": 57, "633 nm": 57, "650 nm": 58}, "permittivity_at_633_nm": {"ε1": 8.3, "ε2": 31}, "dip_in_reflectance": {"wavelength_nm": 520, "reflectance_percent": 57}, "interband_ε2": {"0.5 eV": 69, "0.75 eV": 58, "1 eV": 47, "1.25 eV": 47, "1.5 eV": 35, "2 eV": 31, "3 eV": 32, "5 eV": 12}, "colour_CIELAB": {"L*": 80, "a*": 1, "b*": -2, "C*": 3}, "sunlight_absorbed_by_an_opaque_piece_percent": 39, "daylight_through_a_10_nm_film_percent": 13, "width_of_hyperbolic_range_eV": 0.0, "absorption_of_a_small_sphere_in_water_um2_per_um3": {"400 to 700 nm": 7.5, "700 to 1350 nm": 3.3}, "mean_interband_ε2_from_800_to_2500_nm": 50}, "ground_state": {"method": "r²SCAN", "program": "dft", "energy_above_hull_meV_per_atom": 69, "magnetic_order": "none"}, "notes_on_the_results": {"notes": ["The free electrons' plasma energy is 3.64 eV (3.5 along a, 3.2 along b and 4.2 along c). The plasmon is given for light polarised along c, where the crystal conducts best. That polarisation's ε₁ first rises through zero at 0.72 eV, but with an ε₂ of 54 that is too damped to count as a plasmon. The lowest zero that is sharp, or has little loss, is the plasmon at 13.13 eV.", "For light polarised along c, the ε₂ of the transitions between bands is already over 1 at 0.3 eV, the lowest energy that is looked at, so no onset is given. A clear window, in which it stays under 1 just above the plasmon, is looked for only where the plasmon lies under 5 eV.", "At 633 nm, depending on the polarisation, it reflects 56% along a, 56% along b and 60% along c, a contrast of 4 points.", "The absorption of a small sphere of it in water has no strong, clear peak between 0.5 and 5 eV, but rises to 37 μm² per μm³ by 5 eV. The sphere's plasmon needs ε₁ near −3.5 and a small ε₂.", "From 0.44 eV to 0.76 eV, ε₁ is negative for one polarisation and positive for another, and that is the widest of several such stretches. But to count as hyperbolic it has to be larger in size than ε₂ in both, and no such range is 0.05 eV wide. Within that stretch it comes nearest at 0.51 eV, where ε is 15 + 65i along a, 4.2 + 98i along b and −18 + 71i along c."]}, "run_times": {"this_property": ["r²SCAN single point with independent-particle optics (16 atoms, 240 k-points, 120-point k-mesh for the optics, 279 bands, k·p interpolation between the k-points): 9.6 min on 4 vCPUs (Intel Xeon)."]}}